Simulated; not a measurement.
{"formula": "K2Mo(BO3)2", "space_group": "P-1", "property": "relaxed structure and formation energy", "method": {"name": "r²SCAN+U (U = 2.7 eV on Mo)", "program": "our DFT code", "known_error": "On oxides and halides with a U in our tests, it missed measured formation enthalpies by 0.03 eV per atom and volumes by 1% on average. Its competing phases and elements may have used any of our builds. Put on one zero, their energies agreed within 0.13 meV per atom in nine of ten, but about one magnetic run in fifty ended in another state."}, "notes": ["The hull is built from a list of measured and predicted phases of these elements, in the same method. Most of those were relaxed by a learned potential and then loosely by DFT, which in a few left the potential's cell as it was.", "The energies of the metals with a U, and of O₂, F₂ and Cl₂, each have a shift that is fitted to measured formation enthalpies.", "A label such as O1 counts that element's sites, in the structure's order.", "The crystal's structure is within 0.1 Å of space group C2/m.", "The formation energy is relative to bcc K, Mo's fitted energy, α-rhombohedral B and O₂'s fitted energy.", "Our list of phases has no other structure of this formula, so none was compared.", "In r²SCAN+U, our DFT code puts Mo₂O₃, of which our lists have no measured sample, 0.2 eV per Mo below a mixture of Mo and MoO₂, with the metal at its fitted energy. VASP, whose U acts on other orbitals, puts it 0.1 eV above. So the energy of a reaction in which trivalent Mo changes its valence is unsure by a few tenths of an eV per Mo, which can bear on the energy above the hull. The U also works against Mo–Mo bonds, and removes the pairs of MoO₂'s measured structure.", "Its gap is called direct or indirect in the zone of the magnetic cell, which is twice as large as the crystal's primitive cell and folds its bands.", "The gap in r²SCAN+U may be too narrow, but a U on Mo or W can also open a gap in a crystal that is really a metal.", "r²SCAN+U can choose the wrong magnetic order, or give one to a crystal that really has none.", "With a U, an order of the d orbitals can distort a crystal far more than it really does."], "caution": "Some of these results are doubtful; see the notes after them.", "structure": {"cell": {"a": 5.183, "b": 5.229, "c": 6.447, "alpha": 67.21, "beta": 66.63, "gamma": 60.54}, "sites": [["K", "2i", 0.2098, 0.205, 0.3734], ["Mo", "1a", 0, 0, 0], ["B", "2i", 0.3977, 0.4103, 0.7984], ["O", "2i", 0.2443, 0.2527, 0.8045], ["O", "2i", 0.2587, 0.717, 0.7701], ["O", "2i", 0.2963, 0.7445, 0.2022]], "relaxed_in": "r²SCAN+U (U = 2.7 eV on Mo)", "before_relaxation": {"source": "a calculated one from the Alexandria database", "space_group": "C2/m", "cell": {"a": 9.068, "b": 5.331, "c": 6.649, "beta": 116.91}, "sites": [["K", "4i", 0.2075, 0, 0.6272], ["Mo", "2a", 0, 0, 0], ["B", "4i", 0.403, 0, 0.1989], ["O", "4i", 0.2484, 0, 0.1973], ["O", "8j", 0.0184, 0.2741, 0.7874]]}}, "values": {"formation_energy_eV_per_atom": -2.398, "energy_above_hull_meV_per_atom": 22, "band_gap_eV": 1.36, "gap_is_direct": false, "least_direct_gap_eV": 1.49, "density_g_per_cm3": 3.57, "volume_Å3_per_atom": 12.32, "magnetic_order": "antiferromagnetic", "kind_of_order_is_decided_in_this_method": true, "net_moment_μB_per_formula_unit": 0.0, "dimensions_of_bonding": 3, "is_polar": false, "nearest_neighbours_Å": {"B–O": 1.37, "Mo–O": 2.01, "K–O": 2.72}, "neighbours": {"K": "9 O at 2.72 to 2.97 Å [2 more O at 3.52 to 3.57 Å]", "Mo": "6 O (2 at 2.01, 2 at 2.02 and 2 at 2.09 Å) [MoO₆ octahedron]", "B": "3 O (1 at 1.37 and 2 at 1.38 Å)", "O1": "1 B at 1.38 Å, 1 Mo at 2.01 Å (B–O–Mo 147°) and 3 K (2 at 2.82 and 1 at 2.97 Å)", "O2": "1 B at 1.37 Å, 1 Mo at 2.09 Å (B–O–Mo 134°) and 3 K (1 at 2.72, 1 at 2.73 and 1 at 2.82 Å)", "O3": "1 B at 1.38 Å, 1 Mo at 2.02 Å (B–O–Mo 145°) and 3 K (2 at 2.80 and 1 at 2.94 Å)"}, "shortest_distances_of_other_pairs_Å": {"K–B": 3.15, "K–K": 3.32, "K–Mo": 3.6}, "lowest_mixture_of_other_formulas": [{"formula": "KBO2", "space_group": "R-3c", "share_of_atoms": 0.485, "formation_energy_eV_per_atom": -2.541, "structure_is_from": "the Materials Project"}, {"formula": "MoBO3", "space_group": "R-3c", "share_of_atoms": 0.303, "formation_energy_eV_per_atom": -2.383, "structure_is_by_analogy": true}, {"formula": "K2MoO4", "space_group": "C2/m", "share_of_atoms": 0.212, "formation_energy_eV_per_atom": -2.199, "structure_is_from": "the Materials Project"}], "energy_above_that_mixture_meV_per_atom": 22}, "notes_on_the_results": {"notes": ["DFT reaches this structure both by itself and after a learned potential has taken the relaxation's first steps. No distortion of lower symmetry was looked for, except any that an order of spins or orbitals brings, so the crystal may be unstable against one.", "The crystal's relaxation began in space group C2/m with 11 atoms in the primitive cell, and didn't keep that symmetry.", "Through its 6 O, Mo shares corners with 6 B. Through its 3 O, B shares corners with 3 Mo. That count leaves out K.", "Occupations of the d shells' natural orbitals, out of 1 for each spin, with U = 2.7 eV on Mo: Mo, majority 0.98 × 2, 0.34, 0.32, 0.30 and minority 0.31, 0.29, 0.22, 0.17, 0.13.", "The electrons with a U may settle in several states, and this is the lowest that a search found in this cell. The orbitals with a U have less symmetry than the starting structure, and the atoms were free to follow."]}, "run_times": {"relaxation_and_ground_state": ["The learned potential PET-MAD, first guess at the structure, which DFT may not use (11 atoms): 13 s on 4 vCPUs (Intel Xeon).", "Our DFT code, r²SCAN+U single point, 13 runs: from 8 s (11 atoms, 96 k-points, light settings) to 26 s (11 atoms, 90 k-points, spin-polarised) on 4 vCPUs (Intel Xeon), summing to 3.7 min.", "Our DFT code, r²SCAN+U single point, 8 runs (spin-polarised): from 6 s (22 atoms, 50 k-points, light settings) to 28 s (22 atoms, 48 k-points, light settings) on 16 vCPUs (Intel Xeon), summing to 1.7 min.", "Our DFT code, r²SCAN+U search for the lowest filling of the orbitals, 4 runs (spin-polarised, light settings): from 46 s (22 atoms, 12 k-points) to 2.0 min (11 atoms, 3×3×3 k-mesh) on 4 vCPUs (Intel Xeon), summing to 6.1 min.", "Our DFT code, r²SCAN+U relaxation, 7 runs (spin-polarised): from 12 s (11 atoms, 60 k-points, 7 steps) to 2.1 min (22 atoms, 144 k-points, 8 steps) on 16 vCPUs (Intel Xeon), summing to 5.3 min.", "Our DFT code, r²SCAN+U single point with band energies, 2 runs (22 atoms, 150 k-points, spin-polarised): 26 s (bands at 51 k-points) and 66 s (bands at 145 k-points) on 16 vCPUs (Intel Xeon).", "Together these used 2.9 vCPU-hours."]}}